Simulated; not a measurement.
{"formula": "InCr5S8", "space_group": "C2/m", "property": "band gap", "method": {"name": "HSE06, without phonons or spin–orbit coupling", "program": "dft", "known_error": "In our tests on 44 magnetic insulators of 3d metals, HSE06 missed the measured gap, mostly an edge of absorption, by 0.7 eV on average, and was usually too wide."}, "notes": ["Whether the gap is direct is judged in the zone of the magnetic cell, which is twice as large as the crystal's primitive cell and folds its bands.", "HSE06 can open a false gap in a magnetic chalcogenide, pnictide or intermetallic compound of V, Cr, Fe, Co or Ni that is really a metal, or make a real gap far too wide: in one of our tests three times the measured one.", "HSE06 with spin–orbit coupling isn't set up here for magnets.", "Spin–orbit coupling, which is left out, may change this gap.", "The remaining notes are on the crystal's structure and ground state.", "r²SCAN can choose the wrong magnetic order, or give one to a crystal that really has none."], "caution": "The crystal's structure or ground state is in some doubt; see the notes after the results.", "values": {"band_gap_eV": 1.77, "gap_type": "indirect", "least_direct_gap_eV": 2.22, "band_gap_with_spin_orbit_eV": null}, "structure": {"cell": {"a": 17.769, "b": 3.471, "c": 8.653, "beta": 104.81}, "sites": [["In", "2a", 0, 0, 0], ["Cr", "2d", 0, 0.5, 0.5], ["Cr", "4i", 0.1569, 0, 0.4787], ["Cr", "4i", 0.205, 0, 0.8325], ["S", "4i", 0.0744, 0, 0.6553], ["S", "4i", 0.2618, 0, 0.3453], ["S", "4i", 0.3294, 0, 0.013], ["S", "4i", 0.4147, 0, 0.6758]], "relaxed_in": "r²SCAN", "starting_structure": "a guess, made by putting other elements into another crystal's structure, and relaxing or resizing it with learned potentials"}, "ground_state": {"method": "r²SCAN", "program": "dft", "energy_above_hull_meV_per_atom": 0, "band_gap_eV": 1.01, "magnetic_order": "antiferromagnetic"}, "notes_on_the_results": {"notes": ["The remaining notes are on the crystal's structure and ground state.", "Against the structure on which the magnetic orders were first compared, the lowest one's relaxation strains the crystal by up to 1.5% and shifts atoms by up to 0.10 Å."]}, "run_times": {"this_property": ["HSE06 single point with band energies (28 atoms, 24 k-points, bands at 7 k-points, spin-polarised): 86 s on 32 vCPUs (AMD EPYC)."]}}